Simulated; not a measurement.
{"formula": "Sr3YCoO6", "space_group": "R-3c", "property": "surface energy and band edges", "of": {"face": "(0 1 -1 2)", "terminations": ["O, with Sr at 0.48 Å beneath it as cut", "O, with SrY at 0.62 Å beneath it as cut"]}, "method": {"name": "r²SCAN+U (U = 2.3 eV on Co) on a slab", "program": "dft"}, "notes": ["The cut breaks 18.4 Sr–O (2.56 to 2.65 Å), 6.1 Y–O (2.25 Å) and 3.1 Co–O (1.99 Å) bonds per nm², for the two new faces together.", "The slab's two sides differ, so its energy and stress are their means, and any pair of numbers is in the order of the terminations.", "With a U, the d or f electrons at a face may have several states, and no other was sought.", "The slab is bare and stoichiometric. A learned potential (PET-OMat) chose its cut.", "The remaining notes are on the crystal's structure and ground state.", "In a compound of low-spin Fe, Co or Ni without moments, the gap in r²SCAN+U can be too wide as well as too narrow."], "caution": "Some of these results are doubtful; see the notes after them.", "values": {"mean_surface_energy_J_per_m2": null, "ionisation_energy_eV": null, "electron_affinity_eV": null}, "structure": {"cell": {"a": 9.689, "c": 11.137}, "sites": [["Sr", "18e", 0.3689, 0, 0.25], ["Y", "6a", 0, 0, 0.25], ["Co", "6b", 0, 0, 0], ["O", "36f", 0.0214, 0.1736, 0.393]], "relaxed_in": "r²SCAN+U (U = 2.3 eV on Co)", "starting_structure": "a guess, made by putting other elements into another crystal's structure, and relaxing or resizing it with learned potentials", "slab": {"atoms": 110, "thickness_A": 23.2, "surface_cell": {"a": 6.71, "b": 9.69, "gamma": 90.0}}}, "ground_state": {"method": "r²SCAN+U", "program": "dft", "energy_above_hull_meV_per_atom": 0, "magnetic_order": "none"}, "notes_on_the_results": {"notes": ["As cut, the slab has an electric field inside, from a polar cut or from charge that passes between its sides, and it wasn't relaxed. Another termination of this face needn't have one. Such a field tilts a slab's levels, and makes its energy depend on its thickness. So its figures are unreliable, and none is given as a value."], "on_the_method": {"known_error": "None applies, since it gives no value."}}, "run_times": {"this_property": ["The learned potential PET-OMat, first guess at the structure, which DFT may not use (22 atoms): 7 s on 4 vCPUs (AMD EPYC).", "The learned potential PET-OMat, screening and relaxations of candidate slabs, 5 runs: from 50 s (at most 128 atoms, 1 face) to 5.1 min (at most 128 atoms, 12 faces) on 16 vCPUs (AMD EPYC), summing to 12 min.", "r²SCAN+U relaxation in a fixed cell, 7 runs (cell with vacuum): from 24 s (66 atoms, 6 k-points, 4 steps) to 14 min (132 atoms, 18 k-points, 6 steps) on 16 vCPUs, summing to 28 min.", "r²SCAN+U single point, 28 runs: from 11 s (66 atoms, 4 k-points, cell with vacuum) to 31 min (132 atoms, 45 k-points, cell with vacuum) on 16 vCPUs, summing to 2.5 h.", "r²SCAN+U single point, 4 runs (22 atoms): from 25 s (54 k-points) to 47 s (63 k-points) on 4 vCPUs (Intel Xeon), summing to 2.2 min.", "r²SCAN+U single point with band energies, 3 runs (cell with vacuum): from 1.7 min (110 atoms, 9 k-points, bands at 17 k-points) to 45 min (132 atoms, 45 k-points, bands at 17 k-points) on 16 vCPUs (Intel Xeon), summing to 50 min.", "r²SCAN+U single point with band energies, 2 runs (22 atoms, bands at 1 k-point): 12 s (3×3×3 k-mesh) and 13 s (32 k-points) on 4 vCPUs (Intel Xeon).", "HSE06 single point with band energies (22 atoms, 32 k-points, bands at 1 k-point): 18 s on 16 vCPUs (AMD EPYC).", "HSE06 single point, 3 runs (cell with vacuum): from 53 s (66 atoms, 4 k-points) to 17 min (88 atoms, 6 k-points) on 16 vCPUs, summing to 19 min.", "Together these used 69 vCPU-hours.", "These runs were for 9 cuts of its faces together."]}}